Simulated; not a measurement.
{"formula": "LiPd2Tl", "space_group": "I4/mmm", "property": "optical response and colour of a metal", "method": {"name": "r²SCAN", "program": "dft", "known_error": "In our tests on 21 metals, its reflectance near 633 nm missed the measured one by 4 percentage points in the median, but by 19 to 28 in copper, TiN and AuAl₂, and in an earlier test by 38 in VN."}, "notes": ["The spectrum is that of independent particles, without local fields or spin–orbit coupling. The free electrons' damping isn't calculated, but taken as 0.1 eV. The transitions between bands are smeared by 0.1 eV, and their lifetimes, which would smooth peaks and dips, are left out.", "A reflectance is a flat surface's at normal incidence, and the colour is that of its mirror reflection in daylight. They and ε are means over polarisations. The film is free-standing and has that mean ε, and the sunlight is AM1.5G. The sphere is far smaller than the wavelength, and a value for a range is a mean over photon energy.", "The lowest plasmon is taken as the first energy at which ε₁ rises through zero with an ε₂ under 2, or under 5 if that zero is sharp. The strongest peak of energy loss can lie far higher. Over 8 eV ε₁ often grazes zero, so the plasmon can be many eV wide, and another zero could have counted. Its energy hasn't been tested against measurement."], "caution": "The crystal's structure or ground state is in some doubt; see the notes after the results.", "structure": {"cell": {"a": 4.153, "c": 7.486}, "sites": [["Li", "2a", 0, 0, 0], ["Pd", "4d", 0, 0.5, 0.25], ["Tl", "2b", 0, 0, 0.5]], "relaxed_in": "r²SCAN", "starting_structure": "a calculated one from the Materials Project"}, "values": {"unscreened_plasma_energy_of_free_electrons_eV": 6.53, "least_unscreened_plasma_energy_over_polarisations_eV": 5.43, "polarisation_of_plasmon_and_onset": "along c", "lowest_plasmon_eV": 8.91, "interband_onset_eV": null, "reflectance_percent": {"450 nm": 49, "550 nm": 61, "633 nm": 64, "650 nm": 64}, "permittivity_at_633_nm": {"ε1": -8.0, "ε2": 13}, "interband_ε2": {"0.5 eV": 13, "0.75 eV": 11, "1 eV": 25, "1.25 eV": 27, "1.5 eV": 16, "2 eV": 12, "3 eV": 8.8, "5 eV": 5.7}, "plasmonic_quality_−ε1/ε2_at_633_nm": 0.62, "colour_CIELAB": {"L*": 82, "a*": 0, "b*": 10, "C*": 10}, "sunlight_absorbed_by_an_opaque_piece_percent": 33, "daylight_through_a_10_nm_film_percent": 35, "width_of_hyperbolic_range_eV": 0.0, "absorption_of_a_small_sphere_in_water_um2_per_um3": {"400 to 700 nm": 25, "700 to 1350 nm": 4.2}, "mean_interband_ε2_from_800_to_2500_nm": 19}, "ground_state": {"method": "r²SCAN", "program": "dft", "energy_above_hull_meV_per_atom": 0, "magnetic_order": "none"}, "notes_on_the_results": {"notes": ["The free electrons' plasma energy is 6.53 eV (5.4 across c and 8.3 along c). The plasmon is given for light polarised along c, where the crystal conducts best. With the transitions between bands, the lowest plasmon lies at 8.91 eV, where that polarisation's ε₁ rises through zero and ε₂, with the free electrons' part, is 1.9.", "Up to 8 eV, the mean ε₂ of the transitions between bands has a local peak of 31 at 1.2 eV. For light polarised along c, the ε₂ of the transitions between bands is already over 1 at 0.3 eV, the lowest energy that is looked at, so no onset is given. A clear window, in which it stays under 1 just above the plasmon, is looked for only where the plasmon lies under 5 eV.", "At 633 nm, by axis, ε is −6.4 + 15i across c and −11 + 8.5i along c. Depending on the polarisation, it reflects 59% across c and 72% along c, a contrast of 13 points.", "The absorption of a small sphere of it in water has no strong, clear peak between 0.5 and 5 eV, but rises to 81 μm² per μm³ by 5 eV. The sphere's plasmon needs ε₁ near −3.5 and a small ε₂.", "From 6.31 eV to 8 eV, the highest that is looked at, ε₁ is negative for one polarisation and positive for another, and that is the widest of several such stretches. But to count as hyperbolic it has to be larger in size than ε₂ in both, and no such range is 0.05 eV wide. Within that stretch it comes nearest at 7.37 eV, where ε is 0.65 + 2.8i across c and −0.58 + 2.5i along c.", "The remaining notes are on the crystal's structure and ground state.", "Learned potentials relaxed some other structures of this formula and put them higher, and DFT didn't calculate them, so one may still be lower."]}, "run_times": {"this_property": ["r²SCAN single point with independent-particle optics (4 atoms, 972 k-points, 31 empty bands): 2.7 min on 4 vCPUs (AMD EPYC)."]}}